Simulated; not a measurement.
{"formula": "CdP4", "space_group": "P2_1/c", "property": "relaxed structure and ground state", "method": {"name": "PBE+D3", "program": "dft", "in_general": "The crystal is relaxed with density functional theory in a plane-wave PAW code, using PBE+D3, with spin. That is PBE, a GGA functional, with the D3(BJ) correction for dispersion forces. DFT starts from a learned potential's guess (PET-MAD or PET-OMat) where that lies near the starting structure, and from the starting structure too where the guess goes far. A few collinear magnetic orders are tried wherever a moment survives, and the relaxation keeps the starting symmetry unless such an order lowers it. All this is at 0 K, for perfectly ordered crystals, without zero-point energy, spin–orbit coupling or a Hubbard U."}, "structure": {"cell": {"a": 5.228, "b": 5.112, "c": 7.601, "beta": 99.37}, "sites": [["Cd", "2a", 0, 0, 0], ["P", "4e", 0.259, 0.2092, 0.7531], ["P", "4e", 0.396, 0.6063, 0.0984]], "relaxed_in": "PBE+D3", "starting_structure": "a measured one from the Crystallography Open Database", "before_relaxation": {"space_group": "P2_1/c", "cell": {"a": 5.27, "b": 5.19, "c": 7.66, "beta": 99.47}, "sites": [["Cd", "2a", 0, 0, 0], ["P", "4e", 0.259, 0.205, 0.75], ["P", "4e", 0.398, 0.603, 0.097]]}}, "values": {"volume_Å3_per_atom": 20.05, "density_g_per_cm3": 3.91, "formation_energy_eV_per_atom": -0.082, "band_gap_eV": 0.26, "least_direct_gap_eV": 0.43, "magnetic_order": "none"}, "measured": ["Measured at an unlisted temperature: a = 5.270 Å, b = 5.190 Å, c = 7.660 Å and β = 99.47° (Krebs et al., Zeitschrift für anorganische und allgemeine Chemie 285, 15, 1956; COD 1537549). The relaxed volume is 3.0% smaller. In the measured cell, the relaxed fractional coordinates put every atom within 0.04 Å of its measured place."], "notes_on_the_results": {"notes": ["Relaxed CdP₄: space group P2_1/c, 10 atoms in the primitive cell, 20.05 Å³ per atom, 3.91 g/cm³", "Neighbours: Cd has 6 P (2 at 2.63, 2 at 2.71 and 2 at 2.90 Å) [CdP₆ octahedron, uneven bonds, angles 87 to 93°]. P1 has 2 P at 2.18 Å (106° apart) and 2 Cd at 2.63 and 2.71 Å. P2 has 3 P (2 at 2.18 and 1 at 2.27 Å) and 1 Cd at 2.90 Å.", "Formation energy: −0.082 eV per atom, from hcp Cd (space group P6_3/mmc) and black P (space group Cmce; measured enthalpies usually start from red P or else from white P, which lies higher).", "Magnetism: no moments survive from a start with parallel spins.", "Band gap (PBE+D3): 0.26 eV, indirect, from Γ to a point near k = (0.12, 0, −0.21). At their nearest, the two edges' k-points lie 0.21 Å⁻¹ apart. The least direct gap is 0.43 eV, at a point near k = (0.04, 0, −0.01). Here k is in the reciprocal axes of the conventional cell."]}, "run_times": {"this_calculation": ["PBE+D3 single point, 5 runs (10 atoms): from 2 s (60 k-points, light settings) to 11 s (48 k-points, spin-polarised) on 4 vCPUs, summing to 33 s.", "PBE+D3 relaxation (10 atoms, 90 k-points, 6 steps): 22 s on 4 vCPUs (AMD EPYC).", "PBE+D3 single point with band energies (10 atoms, 120 k-points, bands at 199 k-points): 4 s on 16 vCPUs (AMD EPYC).", "PBE+D3 single point with band energies, 3 runs (10 atoms, 120 k-points): from 5 s to 14 s (both of those: bands at 10 k-points) on 4 vCPUs, summing to 28 s.", "s-dftd3, D3 dispersion energies at several volumes (10 atoms): 1 s on 4 vCPUs (AMD EPYC).", "Together these used 6.7 vCPU-minutes."]}}